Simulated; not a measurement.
{"property": "capture of carriers at a defect's level", "host": "wurtzite BeO", "formula": "BeO", "space_group": "P6_3mc", "defect": "a vacancy of Be", "symbol": "v_Be", "level": "(-1/-2)", "series": ["Capture at the levels of v_Be in wurtzite BeO", "Capture at the (-1/-2) level of v_Be in wurtzite BeO, alone and with a neighbouring defect", "Capture at the (-1/-2) level of defects on a site of Be in wurtzite BeO", "Capture at the (-1/-2) level of a vacancy on a cation's site, in several hosts"], "method": "Every value is calculated by DFT, and not measured, in our plane-wave PAW DFT code. Each is under its method's name: the screened hybrid HSE06; DD-r²SCAN, which is r²SCAN with a share of 1/ε∞ = 0.338 of unscreened exact exchange; the middle-range hybrid HISS; or plain r²SCAN, whose gap is too narrow. The cell has 224 sites, on r²SCAN's lattice, with one mean-value k-point and smooth cutoffs centred on 510 eV (HSE06 and HISS) and 540 eV (DD-r²SCAN and r²SCAN). Each charge's start came from a search of many sites, shapes and spins in r²SCAN and HSE06, on an earlier build. HSE06 relaxed those starts. To find two states that a downhill path joins, one charge's structure is then given the other charge and relaxed. Each method relaxed both states at those spins, and followed each along the line through the minima, with closed shells kept unpolarised. Lower electronic states were searched for at both minima's structures, and not at the other points. The points take a looser SCF tolerance than the default, which moved a test's energy by under 0.2 meV. Where the carrier leaves its orbital on the defect, the difference of the two curves is extended as a straight line. Levels have Kumagai and Oba's correction (Phys. Rev. B 89, 195205), and count from that method's own band edges. The ions beyond the cell are added, as a second vibration that a point charge displaces, to the relaxation energies, Huang–Rhys factors, light, barriers and cross-sections. Cross-sections follow Alkauskas, Yan and Van de Walle (Phys. Rev. B 90, 075202), on each method's anharmonic curves. All take HSE06's electron–phonon coupling with the bands within 26 meV of the edge, uncorrected for the cell's charge, and a point charge's Sommerfeld factor at HSE06's harmonic mean mass. That analysis is by our own code. There is no spin–orbit coupling, dispersion term, vibrational entropy or narrowing of the gap by vibrations.", "lab_check": {"result": "This kind missed most of the marks that were set before it was compared with measurements. Only its levels passed. The figures are HSE06's, mostly for Si, Ge and GaN, and no gate oxide or silicon nitride was checked.", "levels": "Passed in HSE06 and DD-r²SCAN, and missed in the other two. 55 of 57 were found, and missed by 0.13 eV on average (10% of the gap), and by up to 0.67. DD-r²SCAN's missed by 0.13, HISS's by 0.18 and r²SCAN's by 0.28. Differences within a host missed by 0.14 eV, which is 90% of their mean size, though those over 0.2 eV had the right sign in 93% of pairs. The only three in oxides (Ga₂O₃ and ZnO) were all about 0.4 eV too shallow (34 to 71% of their depth). HSE06's gaps of GaN and AlN are 8% too narrow, and the other hybrids' 5 to 16% too wide. Oxides' gaps may be further off.", "relaxation_energies": "Missed. 20 were too large by 0.17 eV on average (53% of the measured mean), as an offset and not a factor, and the other hybrids' were larger still. In GaN about 0.07 eV of that comes from how the measured ones are defined. Changes within a host were good to 28%, and those over 0.1 eV had the right sign in 96% of pairs. Ten phonon energies were 37% too low, largely as they leave out the ions beyond the cell.", "light": "Missed. All 16 energies were too low, by 0.45 eV on average (17%; DD-r²SCAN's missed by 12% and HISS's by 11%) and by up to 1.3 in ZnO, though changes over 0.2 eV within a host all had the right sign. Ten widths in GaN were within 11% on average, but their order was unreliable.", "cross_sections": "Missed badly. 30 of 44 got a value. The 16 that release under three times their relaxation energy were off by a median factor of 10, and by up to 10⁵. The other 14 were off by a median factor of about 6,000, and by up to 10¹⁰ or more, nearly all too low, as were all 7 at attractive centres.", "barriers": "Missed. The cross-sections' own had a value for only 11, which missed by 0.02 eV on average, or as much as their size. Of the 16 classical barriers on the curves, 8 were under 0.1 eV, and the rest were 0.12 to 2.3 eV. So a high barrier or a small cross-section here doesn't show that the real capture is slow."}, "known_error": "A random sample, of 69 levels of 25 defects, was repeated in HSE06 in a cell about twice as large, at one k-point. In gaps over 2 eV the levels moved by 0.3% of the gap on average, the relaxation energies by 1.5% of their mean and the barriers by 5% of theirs. In narrower gaps those were 1.3%, 7% and 27%, the last mostly in a few cases. Cross-sections typically moved under twofold, but at worst by over 10⁵ (in Ge). By the later, fuller set of those repeats, about one in nine distances between the minima, and one in seven Huang–Rhys factors, moved by 10% or more. Searching 26 crossings in all coordinates changed their barriers by about 20% of their mean, and lowered 5 by over 0.1 eV. In a small cell, VASP's HSE06 repeated 172 sums of the two relaxation energies to 0.3% of their mean in the wider gaps, and to 0.5% in the narrower. In one more it ended in another electronic state, and was 55% higher. A barrier that rests on an extended curve is rough. Searching 61 defects again, with three times the random moves, found a lower state at 7 of their 183 stable charges (4%).", "definitions": "Q is the mass-weighted distance along the straight line from the higher charge's minimum (x = 0) to the lower's (x = 1). A charge's relaxation energy is its energy at the other's structure above its own minimum. Its phonon energy is from the cell's curvature along Q about that minimum, and its Huang–Rhys factor counts the phonons in its relaxation. A barrier on the curves is the least classical energy at which the two states meet, with the carrier at its band's edge. Tunnelling or a crossing off the line can make a real activation energy far lower, and a repulsive centre's field adds to it. Marcus's is (released − λ)²/4λ, for the mean relaxation energy λ, where the two are within twofold. A capture is inverted if it releases more than the final charge's relaxation energy. Light's energies are vertical ones, between the level and that band's edge. They're given where they lie in the gap and both charges keep the carrier on the defect, and don't show that it glows. A width is at half height, for a Gaussian. It takes one vibration along the line for all those in the cell, and so is narrower than they would give wherever soft and stiff ones both take part. A cross-section is for direct capture by many phonons alone, into one final structure, and is the coefficient over √(3kT/m), with the density-of-states mass. It leaves out capture through excited or hydrogen-like states, other vibrations, Auger capture and light, so a real one can be far larger. The carrier is taken to be in its band, though many oxides trap holes by themselves. A host's atom between the sites, with an empty site beside it, has sometimes just swung aside by about 1 Å, with its bonds whole. A small v is a vacancy.", "notes_with_values_in_HSE06_unless_they_name_another_method": ["Some of these results are doubtful; see the notes after them."], "band_gap_eV": {"HSE06": 9.56, "DD-r²SCAN": 11.71, "HISS": 10.84, "r²SCAN": 8.56}, "level_above_valence_band_eV": {"HSE06": 2.38, "DD-r²SCAN": 3.58, "HISS": 2.93, "r²SCAN": 1.85}, "distance_between_the_minima_u½Å": {"HSE06": 0.86, "DD-r²SCAN": 0.94, "HISS": 0.94, "r²SCAN": 0.51}, "longest_move_of_an_atom_Å": {"HSE06": 0.12, "DD-r²SCAN": 0.14, "HISS": 0.14, "r²SCAN": 0.04}, "part_of_each_relaxation_energy_from_ions_beyond_the_cell_eV": 0.35, "states": [{"charge": -1, "net_spin_μB": 1, "structure_in_HSE06": "A 4-fold site of Be is empty.", "relaxation_energy_eV": {"HSE06": 0.92, "DD-r²SCAN": 1.39, "HISS": 1.36, "r²SCAN": 0.65}, "phonon_energy_meV": {"HSE06": 90, "DD-r²SCAN": 98, "HISS": 98, "r²SCAN": 98}, "Huang_Rhys_factor": {"HSE06": 8.9, "DD-r²SCAN": 13.0, "HISS": 13.0, "r²SCAN": 5.6}}, {"charge": -2, "net_spin_μB": 0, "structure_in_HSE06": "A 4-fold site of Be is empty.", "relaxation_energy_eV": {"HSE06": 1.31, "DD-r²SCAN": 1.55, "HISS": 1.54, "r²SCAN": 0.69}, "phonon_energy_meV": {"HSE06": 108, "DD-r²SCAN": 112, "HISS": 112, "r²SCAN": 105}, "Huang_Rhys_factor": {"HSE06": 11.0, "DD-r²SCAN": 13.0, "HISS": 13.0, "r²SCAN": 5.8}}], "electron_capture": {"reaction": "v_Be(-1) + e⁻ → v_Be(-2)", "centre": "repulsive", "energy_released_eV": {"HSE06": 7.18, "DD-r²SCAN": 8.14, "HISS": 7.91, "r²SCAN": 6.71}, "barrier_on_the_curves_eV": {"HSE06": "over 2.5", "DD-r²SCAN": "over 2.5", "HISS": "over 2.5", "r²SCAN": "over 2.5"}, "Marcus's_barrier_eV": {"HSE06": "over 2.5", "DD-r²SCAN": "over 2.5", "HISS": "over 2.5", "r²SCAN": "over 2.5"}, "emitted_light_eV": {"HSE06": 5.87, "DD-r²SCAN": 6.59, "HISS": 6.37, "r²SCAN": 6.02}, "its_width_at_0_K_eV": {"HSE06": 0.93, "DD-r²SCAN": 0.98, "HISS": 0.98, "r²SCAN": 0.68}, "absorbed_light_that_frees_the_carrier_eV": {"HSE06": 8.1, "DD-r²SCAN": 9.53, "HISS": 9.27, "r²SCAN": 7.36}, "doubts_on_the_cross_section": "In HSE06 the capture releases over three times its relaxation energy, where one vibration gives far too little, and other routes usually take over. The coupling along the line is very weak, as it is where symmetry forbids it, so other vibrations, or a band just past the edge, may carry the capture.", "direct_multiphonon_cross_section_at_300_K_cm²": {"HSE06": "under 1e-24", "DD-r²SCAN": "under 1e-24", "HISS": "under 1e-24", "r²SCAN": "under 1e-24"}, "in_HSE06": {"coupling_eV_per_u½Å": 0.0039, "coupling_taken_at": "v_Be(-1)", "Sommerfeld_factor_at_300_K": 0.00054}}, "hole_capture": {"reaction": "v_Be(-2) + h⁺ → v_Be(-1)", "centre": "attractive", "energy_released_eV": {"HSE06": 2.38, "DD-r²SCAN": 3.58, "HISS": 2.93, "r²SCAN": 1.85}, "barrier_rests_on_an_extended_curve_in": "HSE06, DD-r²SCAN, HISS and r²SCAN", "barrier_on_the_curves_eV": {"HSE06": "0.4 to 0.6, by where the extension begins"}, "Marcus's_barrier_eV": {"HSE06": 0.36, "DD-r²SCAN": 0.75, "HISS": 0.38, "r²SCAN": 0.52}, "emitted_light_eV": {"HSE06": 1.46, "DD-r²SCAN": 2.19, "HISS": 1.57, "r²SCAN": 1.2}, "its_width_at_0_K_eV": {"DD-r²SCAN": 0.86, "HISS": 0.83}, "absorbed_light_that_frees_the_carrier_eV": {"HSE06": 3.69, "DD-r²SCAN": 5.13, "HISS": 4.47, "r²SCAN": 2.54}, "doubts_on_the_cross_section": "An attractive centre often captures much faster through its hydrogen-like states.", "direct_multiphonon_cross_section_at_300_K_cm²": {"DD-r²SCAN": 2.9e-19, "HISS": 2.7e-17, "r²SCAN": 3e-17}, "its_range_among_the_hybrids_in_decades": 2.0, "in_HSE06": {"coupling_eV_per_u½Å": 0.016, "coupling_taken_at": "v_Be(-1)", "Sommerfeld_factor_at_300_K": 44.0}}, "agreement_between_methods": {"the_level_lies": {"in the gap's lower half": "HSE06, DD-r²SCAN, HISS and r²SCAN"}, "the_lower_barrier_on_the_curves_is": {"the hole's": "DD-r²SCAN, HISS and r²SCAN"}, "the_electron's_capture_is": {"inverted": "HSE06, DD-r²SCAN, HISS and r²SCAN"}, "the_hole's_capture_is": {"inverted": "HSE06, DD-r²SCAN, HISS and r²SCAN"}, "range_of_λ_among_the_hybrids_as_percent_of_its_mean": 26}, "atoms_in_HSE06": {"orbital_that_takes_the_carrier": "By Löwdin's projections at x = 0.5 and one k-point, which can make like atoms differ, it has 64% on O4 (mostly p), 6% on O1 (mostly p), 6% on O2 (mostly p) and 6% on O3 (mostly p), and 2% on the half of the atoms that is furthest from the defect.", "bonds_and_near_distances_that_change_most_Å_from_-1_to_-2": ["Be2–O4 1.665 → 1.543", "Be1–O4 1.664 → 1.543", "O4–Be3 1.664 → 1.543", "Be4–O7 1.643 → 1.698", "O6–Be1 1.665 → 1.716", "O5–Be2 1.610 → 1.661", "O2–O1 2.970 → 3.009", "O3–O1 2.970 → 3.009", "O2–O3 2.970 → 3.008"], "shortest_distances_between_a_vacancy's_neighbours_Å": ["O–O 2.95 → 2.99 (2.68 in the perfect crystal)", "O–O 2.96 → 2.99 (2.68 in the perfect crystal)", "O–O 2.96 → 2.99 (2.68 in the perfect crystal)", "O–O 2.97 → 3.01 (2.69 in the perfect crystal)", "O–O 2.97 → 3.01 (2.69 in the perfect crystal)", "O–O 2.97 → 3.01 (2.69 in the perfect crystal)"], "columns": "atom | place at x = 0, in Å from the defect's middle | move to x = 1, in Å | moments at x = 0 and 1, in μB | Bader charges likewise", "nearest_atoms": ["O1 | 0.00 1.71 -0.56 | 0.00 0.02 -0.03 | 0.03 0.00 | -1.70 -1.72", "O2 | -1.49 -0.86 -0.56 | -0.02 -0.01 -0.03 | 0.03 0.00 | -1.70 -1.72", "O3 | 1.49 -0.86 -0.56 | 0.02 -0.01 -0.03 | 0.03 0.00 | -1.70 -1.72", "O4 | 0.00 0.00 1.85 | 0.00 0.00 -0.01 | 0.73 0.00 | -1.05 -1.73", "Be1 | -1.42 -0.82 2.17 | 0.11 0.06 -0.01 | 0.01 0.00 | 1.75 1.75", "Be2 | 1.42 -0.82 2.17 | -0.11 0.06 -0.01 | 0.01 0.00 | 1.75 1.75", "Be3 | 0.00 1.63 2.17 | 0.00 -0.12 -0.01 | 0.01 0.00 | 1.75 1.75", "O5 | 2.70 0.00 1.66 | -0.01 0.00 0.00 | 0.00 0.00 | -1.75 -1.75", "O6 | -1.35 -0.78 3.83 | -0.02 -0.01 0.04 | 0.04 0.00 | -1.72 -1.75", "Be4 | 0.00 0.00 4.37 | 0.00 0.00 -0.05 | 0.01 0.00 | 1.75 1.75", "O7 | 0.00 0.00 6.01 | 0.00 0.00 0.01 | 0.00 0.00 | -1.75 -1.75"]}, "curves_in_HSE06": {"columns": "x | Q in u½Å | the cell's energy in eV above its own minimum, of v_Be(-1) | of v_Be(-2). Brackets mark a point that the curve leaves out, as one charge's electrons are changing their state there or before it, and a dash one that wasn't obtained.", "points": ["-1.90 | -1.64 | 2.589 | 7.041", "-1.38 | -1.19 | 1.393 | 4.930", "-0.90 | -0.78 | 0.599 | 3.254", "-0.44 | -0.38 | 0.146 | 1.944", "0.00 | 0.00 | 0.000 | 0.964", "0.25 | 0.22 | 0.045 | 0.553", "0.50 | 0.43 | 0.175 | 0.251", "0.75 | 0.65 | 0.377 | 0.064", "1.00 | 0.86 | (0.568) | 0.000", "1.37 | 1.19 | (0.859) | 0.150", "1.74 | 1.50 | – | 0.614", "2.10 | 1.82 | – | 1.416", "2.47 | 2.13 | – | 2.620"]}, "host_crystal": {"primitive_cell_Å": ["2.6907 0.0000 0.0000", "-1.3454 2.3303 0.0000", "0.0000 0.0000 4.3706"], "supercell_matrix": [[-3, -5, 1], [-5, -3, -1], [4, 1, -2]], "nearest_image_Å": 12.5, "means_over_directions_in_r²SCAN": {"optical_permittivity": 2.96, "static_permittivity": 6.98, "mean_longitudinal_optical_phonon_meV": 137}, "masses_of_one_band_and_valley_in_HSE06": {"electron": {"density_of_states": 0.57, "harmonic_mean": 0.57}, "hole": {"density_of_states": 1.5, "harmonic_mean": 0.88}}}, "notes_on_the_results": {"notes_with_values_in_HSE06_unless_they_name_another_method": ["In HSE06 and r²SCAN the carrier changes its orbital on the defect between the minima. The curves keep to one orbital, so barriers beyond that change are less sure."]}, "run_times": ["HSE06 relaxation and search for lower electronic states in our DFT code, 3 runs (223 atoms): 15 to 19 s each on one H100.", "HSE06 in our DFT code: both charges' relaxations, the points of both curves, and the searches for lower electronic states (223 atoms): 145 s on one H100.", "HSE06 relaxation of the perfect supercell, and band edges in the primitive cell, in our DFT code (224 atoms): 22 s on one H100.", "HSE06 electron–phonon couplings with the band edges in our DFT code (223 atoms): 69 s on one H100.", "DD-r²SCAN in our DFT code: both charges' relaxations, the points of both curves, and the searches for lower electronic states (223 atoms): 183 s on one H100.", "DD-r²SCAN relaxation of the perfect supercell, and band edges in the primitive cell, in our DFT code (224 atoms): 14 s on one H100.", "HISS in our DFT code: both charges' relaxations, the points of both curves, and the searches for lower electronic states (223 atoms): 177 s on one H100.", "HISS relaxation of the perfect supercell, and band edges in the primitive cell, in our DFT code (224 atoms): 36 s on one H100.", "r²SCAN in our DFT code: both charges' relaxations, the points of both curves, and the searches for lower electronic states (223 atoms): 1,380 s on 32 vCPUs (Intel Xeon).", "r²SCAN relaxation of the perfect supercell, and band edges in the primitive cell, in our DFT code (224 atoms): 10 s on 32 vCPUs (AMD EPYC)."]}